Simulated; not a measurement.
{"formula": "NiMoF6", "space_group": "R-3", "property": "magnetic ground state among collinear orders", "method": {"name": "r²SCAN+U (U = 2.4 eV on Ni and 2.7 eV on Mo)", "program": "dft", "known_error": "On oxides and halides with a U in our tests, it told rightly whether a magnet has a net moment or is an antiferromagnet in 158 of 184, missed measured ordered moments by 0.3 μB on average, and gave an order to 10 of 11 that really have none. Its competing phases and elements may have used one too. Put on one zero, their energies agreed within 0.13 meV per atom in nine of ten, but about one magnetic run in fifty ended in another state."}, "notes": ["The moments are spins alone, and a site's is that within a sphere whose radius is about 0.4 of its atom's shortest bond. That holds only a third to three quarters of a 4d or 5d ion's spin.", "The gap in r²SCAN+U may be too narrow, but a U on Mo or W can also open a gap in a crystal that is really a metal."], "caution": "Some of these results are doubtful; see the notes after them.", "values": {"magnetic_order": "ferrimagnetic", "kind_of_order_is_decided_in_this_method": true, "net_moment_μB_per_formula_unit": 0.0, "site_moments_μB": {"Ni": 1.75, "Mo": -1.11}, "list_of_orders": [{"order": "the ground state's order (spins opposed in all of the Mo–Ni pairs at 3.74 Å, none of the Ni–Ni pairs at 5.05 Å and none of the Mo–Mo pairs at 5.05 Å)", "energy_meV_per_magnetic_atom": -27}, {"order": "spins opposed in 2/3 of the Mo–Ni pairs at 3.74 Å, 2/3 of the Ni–Ni pairs at 5.05 Å and 2/3 of the Mo–Mo pairs at 5.05 Å", "energy_meV_per_magnetic_atom": -18.2}, {"order": "spins opposed in half of the Mo–Ni pairs at 3.74 Å, 2/3 of the Ni–Ni pairs at 5.05 Å and 2/3 of the Mo–Mo pairs at 5.05 Å", "energy_meV_per_magnetic_atom": -13.7}, {"order": "parallel spins", "energy_meV_per_magnetic_atom": 0}]}, "structure": {"cell": {"a": 5.046, "c": 14.029}, "sites": [["Ni", "3a", 0, 0, 0], ["Mo", "3b", 0, 0, 0.5], ["F", "18f", 0.0055, 0.3709, 0.2503]], "relaxed_in": "r²SCAN+U (U = 2.4 eV on Ni and 2.7 eV on Mo)", "starting_structure": "a guess, made by putting other elements into another crystal's structure, and relaxing or resizing it with learned potentials"}, "ground_state": {"method": "r²SCAN+U", "program": "dft", "energy_above_hull_meV_per_atom": 0}, "notes_on_the_results": {"notes": ["By their coarse meshes of k-points, the list's energies can be several meV off.", "Spins are opposed in all of the Mo–Ni pairs at 3.74 Å and in none of the Mo–Mo pairs at 5.05 Å. The pairs that F bridges at over 140° are Mo–F–Ni at 3.74 Å (141°), all opposed.", "This is the lowest state found from nine collinear starts. The list's distances and energies, per Ni or Mo atom, are from rougher runs with fewer k-points, on the structure relaxed from parallel spins. With the full k-points, and relaxed only where that promised a gain, this state lies 27 meV per Ni or Mo atom below parallel spins. Relaxing this order promised next to no gain, so its structure is the one to which the parallel start relaxed. The list leaves out further states, from −13.7 up.", "The electrons with a U may settle in several states, and this is the lowest that a search found in this cell."]}}